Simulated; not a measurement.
{"material": "Ag(111) on Si-ended Mo₃Si(110) (A15 structure)", "family": "metal films on silicides and a germanide", "design": {"metal": "Ag(111)", "substrate": "Mo3Si(110):Si"}, "interface": "Ag(111) on Si-ended Mo₃Si(110) (A15 structure)", "metal_structure": "fcc", "model": "A clean film on a clean face, at 0 K. It is strained to a common cell with at least six of its atoms to a layer, and never to a smaller one or a multiple of that, even where the two lattices match, so it usually meets the face at many different sites. The work of adhesion is the work to part them, or twice the metal's surface energy if that is less. The contact angle follows from it by the Young–Dupré equation.", "method": "r²SCAN+rVV10 with PAW at 450 eV, in the DFT code. The learned potential PET-MAD searched for the face's reconstruction and the film's placing, and DFT relaxed the lowest that it found, with the ceramic's lower half held and the film's outer layers rigid. There is no dipole correction. Each material's crystal and surface energy, and an insulator's band edges, were calculated once beforehand, and aren't among this design's timed runs.", "check_against_measurements": {"summary": "No measurement of wetting was found for these crystals, so the values are unchecked. On insulating oxides and halides, the same method's changes were 0.73 J/m² off, against 0.84 for predicting none.", "properties": {}}, "warnings": ["This face's ending names its highest atoms, or an ionic crystal's highest cation, which needn't make up its whole outer plane."], "work_of_adhesion_J_per_m2": 2.36, "work_to_part_J_per_m2": 2.36, "work_to_part_before_sides_relax_J_per_m2": 2.48, "work_to_part_by_PET_MAD_J_per_m2": 1.92, "given_back_as_sides_relax_J_per_m2": {"film": 0.08, "ceramic": 0.04}, "contact_angle_degrees": 25, "metal_surface_energy_J_per_m2": 1.24, "ceramic_surface_energy_mean_of_both_faces_J_per_m2": 3.19, "first_layer_above_highest_ceramic_atom_angstrom": 1.97, "first_layer_to_nearest_ceramic_atom": {"Ag–Mo": {"least_angstrom": 2.94, "mean_angstrom": 3.05, "film_atoms": 14, "film_atoms_near_the_least": 14, "near_means_within_angstrom": 0.35}, "Ag–Si": {"least_angstrom": 2.48, "mean_angstrom": 2.56, "film_atoms": 14, "film_atoms_near_the_least": 14, "near_means_within_angstrom": 0.35}}, "in_the_top_angstrom_of_a_cell_of_the_bare_face": "2 Si and 2 Mo", "area_angstrom2": 100.8, "film_principal_strains": [0.0251, -0.0235], "angle_as_laid_between_film_shortest_in_plane_bond_and_face_shortest_repeat_degrees": 31.2, "k_mesh": [5, 2, 1], "crystals": ["Mo₃Si is indexed in Pm-3n, with a = 4.874 Å, as DFT relaxed it. It started from the Crystallography Open Database's entry 1539541, which PET-MAD relaxed first."], "structure_relaxed_by_PET_MAD": {"cell_angstrom": [[0.0, 4.874, 0.0], [-20.679, 0.0, 0.0], [0.0, 0.0, 29.284]], "elements": ["Mo", "Mo", "Mo", "Mo", "Mo", "Mo", "Mo", "Mo", "Mo", "Mo", "Mo", "Mo", "Mo", "Mo", "Mo", "Mo", "Mo", "Mo", "Si", "Si", "Si", "Si", "Si", "Si", "Mo", "Mo", "Mo", "Mo", "Mo", "Mo", "Mo", "Mo", "Mo", "Mo", "Mo", "Mo", "Mo", "Mo", "Mo", "Mo", "Mo", "Mo", "Si", "Si", "Si", "Si", "Si", "Si", "Mo", "Mo", "Mo", "Mo", "Mo", "Mo", "Mo", "Mo", "Mo", "Mo", "Mo", "Mo", "Mo", "Mo", "Mo", "Mo", "Mo", "Mo", "Si", "Si", "Si", "Si", "Si", "Si", "Ag", "Ag", "Ag", "Ag", "Ag", "Ag", "Ag", "Ag", "Ag", "Ag", "Ag", "Ag", "Ag", "Ag", "Ag", "Ag", "Ag", "Ag", "Ag", "Ag", "Ag", "Ag", "Ag", "Ag", "Ag", "Ag", "Ag", "Ag", "Ag", "Ag", "Ag", "Ag", "Ag", "Ag", "Ag", "Ag", "Ag", "Ag", "Ag", "Ag", "Ag", "Ag", "Ag", "Ag", "Ag", "Ag", "Ag", "Ag", "Ag", "Ag", "Ag", "Ag", "Ag", "Ag", "Ag", "Ag"], "positions_angstrom": [[-2.799, 2.409, 5.5], [-9.692, 2.409, 5.5], [-16.585, 2.409, 5.5], [-0.647, 0.02, 5.501], [-7.54, 0.02, 5.501], [-14.433, 0.02, 5.501], [-5.171, 1.219, 6.388], [-12.064, 1.219, 6.388], [-18.957, 1.219, 6.388], [-5.169, 3.656, 6.397], [-12.062, 3.656, 6.397], [-18.955, 3.656, 6.397], [-0.917, 2.439, 6.957], [-7.81, 2.439, 6.957], [-14.703, 2.439, 6.957], [-2.529, 4.873, 6.958], [-9.422, 4.873, 6.958], [-16.315, 4.873, 6.958], [-0.007, 0.001, 8.002], [-6.9, 0.001, 8.002], [-13.793, 0.001, 8.002], [-3.439, 2.436, 8.001], [-10.332, 2.436, 8.001], [-17.225, 2.436, 8.001], [-6.081, 2.437, 8.815], [-12.974, 2.437, 8.815], [-19.867, 2.437, 8.815], [-4.259, 4.874, 8.815], [-11.152, 4.874, 8.815], [-18.045, 4.874, 8.815], [-1.723, 1.218, 9.665], [-8.616, 1.218, 9.665], [-15.509, 1.218, 9.665], [-1.723, 3.656, 9.665], [-8.616, 3.656, 9.665], [-15.509, 3.656, 9.665], [-4.334, 2.435, 10.562], [-11.227, 2.437, 10.561], [-18.119, 2.441, 10.562], [-6.006, -0.002, 10.563], [-12.902, 0.004, 10.564], [-19.793, 0.001, 10.562], [-3.438, 4.871, 11.422], [-10.33, 4.873, 11.42], [-17.223, 4.882, 11.422], [-6.899, 2.434, 11.423], [-13.794, 2.447, 11.424], [-20.686, 2.438, 11.42], [-2.511, 2.426, 12.267], [-9.402, 2.428, 12.264], [-16.297, 2.454, 12.273], [-0.938, 4.87, 12.265], [-7.829, 4.863, 12.27], [-14.724, 4.893, 12.274], [-5.172, 1.21, 13.084], [-12.061, 1.22, 13.079], [-18.955, 1.219, 13.077], [-5.167, 3.646, 13.085], [-12.065, 3.655, 13.08], [-18.96, 3.658, 13.081], [-0.707, 2.414, 14.05], [-7.602, 2.428, 14.056], [-14.502, 2.472, 14.061], [-2.74, -0.005, 14.055], [-9.634, -0.027, 14.051], [-16.522, 0.034, 14.061], [-0.07, -0.02, 14.626], [-6.95, -0.01, 14.63], [-13.836, 0.031, 14.638], [-3.385, 2.43, 14.629], [-10.269, 2.414, 14.626], [-17.19, 2.469, 14.638], [-14.848, 6.024, 16.7], [-13.302, 3.535, 16.719], [-17.775, 5.967, 16.702], [-16.227, 3.587, 16.711], [-20.688, 6.121, 16.779], [-19.18, 3.572, 16.28], [-23.621, 6.126, 16.777], [-22.188, 3.689, 16.615], [-26.578, 6.23, 16.539], [-25.181, 3.791, 16.502], [-29.566, 6.135, 16.621], [-28.141, 3.698, 16.771], [-32.573, 6.021, 16.247], [-31.077, 3.694, 16.776], [-14.8, 2.885, 19.084], [-13.28, 5.342, 18.991], [-17.794, 2.897, 18.992], [-16.274, 5.322, 19.079], [-20.701, 2.94, 19.01], [-19.228, 5.323, 19.056], [-23.674, 2.961, 19.034], [-22.191, 5.365, 19.104], [-26.587, 2.944, 19.014], [-25.167, 5.378, 19.018], [-29.564, 2.932, 19.101], [-28.084, 5.399, 19.04], [-32.524, 2.893, 19.063], [-31.055, 5.382, 19.01], [-14.799, 4.609, 21.431], [-13.322, 2.172, 21.431], [-17.753, 4.609, 21.431], [-16.276, 2.172, 21.431], [-20.707, 4.609, 21.431], [-19.23, 2.172, 21.431], [-23.661, 4.609, 21.431], [-22.184, 2.172, 21.431], [-26.615, 4.609, 21.431], [-25.138, 2.172, 21.431], [-29.569, 4.609, 21.431], [-28.092, 2.172, 21.431], [-32.524, 4.609, 21.431], [-31.046, 2.172, 21.431], [-14.799, 6.234, 23.784], [-13.322, 3.797, 23.784], [-17.753, 6.234, 23.784], [-16.276, 3.797, 23.784], [-20.707, 6.234, 23.784], [-19.23, 3.797, 23.784], [-23.661, 6.234, 23.784], [-22.184, 3.797, 23.784], [-26.615, 6.234, 23.784], [-25.138, 3.797, 23.784], [-29.569, 6.234, 23.784], [-28.092, 3.797, 23.784], [-32.524, 6.234, 23.784], [-31.046, 3.797, 23.784]]}, "structure_relaxed_by_DFT": {"cell_angstrom": [[0.0, 4.874, 0.0], [-20.679, 0.0, 0.0], [0.0, 0.0, 29.284]], "elements": ["Mo", "Mo", "Mo", "Mo", "Mo", "Mo", "Mo", "Mo", "Mo", "Mo", "Mo", "Mo", "Mo", "Mo", "Mo", "Mo", "Mo", "Mo", "Si", "Si", "Si", "Si", "Si", "Si", "Mo", "Mo", "Mo", "Mo", "Mo", "Mo", "Mo", "Mo", "Mo", "Mo", "Mo", "Mo", "Mo", "Mo", "Mo", "Mo", "Mo", "Mo", "Si", "Si", "Si", "Si", "Si", "Si", "Mo", "Mo", "Mo", "Mo", "Mo", "Mo", "Mo", "Mo", "Mo", "Mo", "Mo", "Mo", "Mo", "Mo", "Mo", "Mo", "Mo", "Mo", "Si", "Si", "Si", "Si", "Si", "Si", "Ag", "Ag", "Ag", "Ag", "Ag", "Ag", "Ag", "Ag", "Ag", "Ag", "Ag", "Ag", "Ag", "Ag", "Ag", "Ag", "Ag", "Ag", "Ag", "Ag", "Ag", "Ag", "Ag", "Ag", "Ag", "Ag", "Ag", "Ag", "Ag", "Ag", "Ag", "Ag", "Ag", "Ag", "Ag", "Ag", "Ag", "Ag", "Ag", "Ag", "Ag", "Ag", "Ag", "Ag", "Ag", "Ag", "Ag", "Ag", "Ag", "Ag", "Ag", "Ag", "Ag", "Ag", "Ag", "Ag"], "positions_angstrom": [[-2.799, 2.409, 5.5], [-9.692, 2.409, 5.5], [-16.585, 2.409, 5.5], [-0.647, 0.02, 5.501], [-7.54, 0.02, 5.501], [-14.433, 0.02, 5.501], [-5.171, 1.219, 6.388], [-12.064, 1.219, 6.388], [-18.957, 1.219, 6.388], [-5.169, 3.656, 6.397], [-12.062, 3.656, 6.397], [-18.955, 3.656, 6.397], [-0.917, 2.439, 6.957], [-7.81, 2.439, 6.957], [-14.703, 2.439, 6.957], [-2.529, 4.873, 6.958], [-9.422, 4.873, 6.958], [-16.315, 4.873, 6.958], [-0.007, 0.001, 8.002], [-6.9, 0.001, 8.002], [-13.793, 0.001, 8.002], [-3.439, 2.436, 8.001], [-10.332, 2.436, 8.001], [-17.225, 2.436, 8.001], [-6.081, 2.437, 8.815], [-12.974, 2.437, 8.815], [-19.867, 2.437, 8.815], [-4.259, 4.874, 8.815], [-11.152, 4.874, 8.815], [-18.045, 4.874, 8.815], [-1.723, 1.218, 9.665], [-8.616, 1.218, 9.665], [-15.509, 1.218, 9.665], [-1.723, 3.656, 9.665], [-8.616, 3.656, 9.665], [-15.509, 3.656, 9.665], [-4.324, 2.437, 10.537], [-11.215, 2.437, 10.537], [-18.108, 2.434, 10.539], [-6.016, 0.001, 10.538], [-12.91, -0.003, 10.539], [-19.802, 0.0, 10.537], [-3.431, 4.871, 11.402], [-10.324, 4.87, 11.402], [-17.216, 4.877, 11.406], [-6.908, 2.434, 11.403], [-13.802, 2.441, 11.405], [-20.694, 2.434, 11.402], [-2.504, 2.424, 12.256], [-9.396, 2.428, 12.259], [-16.29, 2.455, 12.264], [-0.943, 4.867, 12.258], [-7.835, 4.859, 12.258], [-14.728, 4.891, 12.264], [-5.176, 1.218, 13.074], [-12.059, 1.217, 13.076], [-18.953, 1.214, 13.069], [-5.162, 3.654, 13.075], [-12.064, 3.651, 13.068], [-18.959, 3.654, 13.076], [-0.688, 2.411, 14.044], [-7.579, 2.423, 14.049], [-14.485, 2.463, 14.054], [-2.76, -0.009, 14.047], [-9.649, -0.027, 14.045], [-16.532, 0.026, 14.054], [-0.079, -0.026, 14.618], [-6.954, -0.011, 14.613], [-13.837, 0.02, 14.622], [-3.378, 2.431, 14.613], [-10.262, 2.41, 14.618], [-17.182, 2.456, 14.622], [-14.85, 6.023, 16.658], [-13.305, 3.532, 16.692], [-17.771, 5.965, 16.68], [-16.224, 3.587, 16.669], [-20.684, 6.123, 16.751], [-19.175, 3.571, 16.263], [-23.626, 6.109, 16.739], [-22.192, 3.684, 16.565], [-26.589, 6.202, 16.532], [-25.173, 3.762, 16.503], [-29.56, 6.128, 16.574], [-28.136, 3.681, 16.735], [-32.572, 6.02, 16.249], [-31.075, 3.694, 16.747], [-14.804, 2.894, 19.015], [-13.279, 5.358, 18.926], [-17.797, 2.917, 18.928], [-16.272, 5.332, 19.011], [-20.704, 2.958, 18.936], [-19.233, 5.346, 19.0], [-23.667, 2.97, 18.964], [-22.19, 5.376, 19.032], [-26.588, 2.953, 18.96], [-25.168, 5.388, 18.962], [-29.566, 2.941, 19.031], [-28.092, 5.407, 18.971], [-32.52, 2.911, 19.001], [-31.054, 5.397, 18.936], [-14.799, 4.611, 21.322], [-13.322, 2.174, 21.322], [-17.753, 4.611, 21.322], [-16.276, 2.174, 21.322], [-20.707, 4.611, 21.322], [-19.23, 2.174, 21.322], [-23.662, 4.611, 21.322], [-22.184, 2.174, 21.322], [-26.616, 4.611, 21.322], [-25.139, 2.174, 21.322], [-29.57, 4.611, 21.322], [-28.093, 2.174, 21.322], [-32.524, 4.611, 21.322], [-31.047, 2.174, 21.322], [-14.799, 6.235, 23.675], [-13.322, 3.798, 23.675], [-17.753, 6.235, 23.675], [-16.276, 3.798, 23.675], [-20.707, 6.235, 23.675], [-19.23, 3.798, 23.675], [-23.662, 6.235, 23.675], [-22.184, 3.798, 23.675], [-26.616, 6.235, 23.675], [-25.139, 3.798, 23.675], [-29.57, 6.235, 23.675], [-28.093, 3.798, 23.675], [-32.524, 6.235, 23.675], [-31.047, 3.798, 23.675]]}, "run_times": ["search of a film's placings with PET-MAD (128 atoms): 85 s on 16 vCPUs (AMD EPYC).", "r²SCAN+rVV10 relaxation of a slab, 5 runs (56 to 128 atoms): 75 to 308 s each on 16 vCPUs (AMD EPYC)."]}